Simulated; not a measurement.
{"formula": "AuInSb2", "space_group": "P2/m", "property": "relaxed structure and formation energy", "method": {"name": "r²SCAN+rVV10", "program": "dft"}, "notes": ["A learned potential took the relaxation's first steps, and DFT finished it. No distortion of lower symmetry was looked for, except any that an order of spins or orbitals brings, so the crystal may be unstable against one.", "The values with spin–orbit coupling rest on a further run, with no atom moved. All the others leave it out.", "The hull is built from a list of measured and predicted phases of these elements, in the same method. Most of those were relaxed by a learned potential and then loosely by DFT, which in a few left the potential's cell as it was.", "In our tests the cohesive energies of 22 transition metals missed by 0.4 eV per atom on average, and a compound carries its elements' errors in proportion.", "The states at the Fermi level are averaged over about 0.1 eV.", "The formation energy is relative to fcc Au, fcc In and rhombohedral Sb.", "Our list of phases has no other structure of this formula, so none was compared."], "structure": {"cell": {"a": 4.944, "b": 4.186, "c": 5.26, "beta": 107.33}, "sites": [["Au", "1a", 0, 0, 0], ["In", "1g", 0.5, 0, 0.5], ["Sb", "2n", 0.2321, 0.5, 0.7955]], "relaxed_in": "r²SCAN+rVV10", "before_relaxation": {"source": "a calculated one from the Alexandria database", "space_group": "P2/m", "cell": {"a": 4.882, "b": 4.31, "c": 5.446, "beta": 106.52}, "sites": [["Au", "1a", 0, 0, 0], ["In", "1g", 0.5, 0, 0.5], ["Sb", "2n", 0.2318, 0.5, 0.8005]]}}, "values": {"formation_energy_eV_per_atom": -0.052, "energy_above_hull_meV_per_atom": 86, "cohesive_energy_eV_per_atom": 3.07, "band_gap_eV": 0.0, "states_at_fermi_level_per_eV_per_atom": 0.46, "unenhanced_sommerfeld_coefficient_mJ_per_K2_per_mol_of_atoms": 1.07, "density_g_per_cm3": 8.87, "volume_Å3_per_atom": 25.98, "magnetic_order": "none", "formation_energy_with_spin_orbit_eV_per_atom": -0.059, "band_gap_with_spin_orbit_eV": 0.0, "states_at_fermi_level_with_spin_orbit_per_eV_per_atom": 0.45, "dimensions_of_bonding": 3, "is_polar": false, "nearest_neighbours_Å": {"Au–Sb": 2.76, "Au–In": 3.03}, "neighbours": {"Au": "4 Sb at 2.76 Å and 2 In at 3.03 Å", "In": "2 Au at 3.03 Å and 4 Sb at 3.13 Å", "Sb": "2 Au at 2.76 Å, 2 Sb at 2.87 and 3.27 Å and 2 In at 3.13 Å"}, "lowest_mixture_of_other_formulas": [{"formula": "AuSb2", "space_group": "Pa-3", "share_of_atoms": 0.5, "formation_energy_eV_per_atom": -0.055, "structure_is_from": "the Materials Project"}, {"formula": "InSb", "space_group": "F-43m", "share_of_atoms": 0.333, "formation_energy_eV_per_atom": -0.201, "structure_is_from": "the Materials Project"}, {"formula": "AuIn", "space_group": "Cmcm", "share_of_atoms": 0.167, "formation_energy_eV_per_atom": -0.265, "structure_is_from": "OQMD"}], "energy_above_that_mixture_meV_per_atom": 86}, "notes_on_the_results": {"notes": ["No moments survive from a start with parallel spins."], "on_the_method": {"known_error": "On compounds with a large volume per atom in our tests, it missed measured formation enthalpies by 0.06 eV per atom and volumes by 1.7% on average. Its competing phases and elements may have used any of our builds. Put on one zero, their energies agreed within 0.13 meV per atom in nine of ten, but about one magnetic run in fifty ended in another state."}}, "run_times": {"relaxation_and_ground_state": ["The learned potential PET-MAD, first guess at the structure, which DFT may not use (4 atoms): 16 s on 4 vCPUs (AMD EPYC).", "r²SCAN+rVV10 single point, 3 runs (4 atoms): from 8 s (90 k-points, spin-polarised) to 14 s (336 k-points, spin-polarised, light settings) on 4 vCPUs (AMD EPYC), summing to 31 s.", "r²SCAN+rVV10 relaxation, 3 runs (4 atoms): from 10 s (350 k-points, 7 steps) to 33 s (2,016 k-points, 7 steps) on 16 vCPUs (AMD EPYC), summing to 59 s.", "r²SCAN+rVV10 single point with band energies (4 atoms, 448 k-points, bands at 589 k-points): 7 s on 16 vCPUs (AMD EPYC).", "r²SCAN+rVV10 single point with density of states (4 atoms, 1,408 k-points): 13 s on 16 vCPUs (AMD EPYC).", "r²SCAN+rVV10+SOC single point with density of states (4 atoms, 1,408 k-points): 32 s on 16 vCPUs (AMD EPYC).", "Together these used 33 vCPU-minutes."]}}